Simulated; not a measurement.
{"formula": "Ba8Sb5I", "space_group": "I-4", "property": "band gap", "method": {"name": "HSE06, without phonons or spin–orbit coupling, but for the values that name the coupling", "program": "dft", "known_error": "In our tests on 150 semiconductors to which it gave 1 to 4 eV, HSE06 missed the measured gap by 0.3 eV on average, and was up to about 1 eV too narrow in ionic ones."}, "notes": ["The change that spin–orbit coupling makes to the gap is from HSE06 made self-consistent with it.", "In our tests on 16 gaps under 4 eV, HSE06 with the coupling was 0.2 eV narrower than measured on average, and it can be 1 eV narrower in an ionic crystal."], "values": {"band_gap_eV": 1.5, "gap_type": "direct", "valence_top_at": "Γ", "conduction_bottom_at": "Γ", "least_direct_gap_eV": 1.5, "band_gap_with_spin_orbit_eV": 1.32, "least_direct_gap_with_spin_orbit_eV": 1.32}, "structure": {"cell": {"a": 10.489, "c": 10.463}, "sites": [["Ba", "8g", 0.0726, 0.3154, 0.9358], ["Ba", "8g", 0.0773, 0.1664, 0.3037], ["Sb", "2a", 0, 0, 0], ["Sb", "8g", 0.1306, 0.2478, 0.6208], ["I", "2c", 0, 0.5, 0.25]], "relaxed_in": "r²SCAN+rVV10", "starting_structure": "a calculated one from the Alexandria database"}, "ground_state": {"method": "r²SCAN+rVV10", "program": "dft", "energy_above_hull_meV_per_atom": 0, "band_gap_eV": 1.23, "band_gap_with_spin_orbit_eV": 1.07, "magnetic_order": "none"}, "run_times": {"this_property": ["HSE06 single point with band energies, 2 runs (14 atoms): 11 s (2×2×2 k-mesh, bands at 1 k-point) and 50 s (3×3×3 k-mesh, bands at 4 k-points) on 16 vCPUs.", "HSE06+SOC single point with band energies (14 atoms, 2×2×2 k-mesh, bands at 1 k-point): 49 s on 32 vCPUs (AMD EPYC).", "Together these used 42 vCPU-minutes."]}}